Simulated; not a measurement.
{"formula": "SrAg7Zn5", "space_group": "Imm2", "property": "relaxed structure and formation energy", "method": {"name": "r²SCAN", "program": "dft", "known_error": "On alloys and other crystals with few anions or none in our tests, it missed measured formation enthalpies by 0.05 eV per atom and volumes by 1.5% on average. Its competing phases and elements may have used any of our builds. Put on one zero, their energies agreed within 0.13 meV per atom in nine of ten, but about one magnetic run in fifty ended in another state."}, "notes": ["A learned potential took the relaxation's first steps, and DFT finished it. No distortion of lower symmetry was looked for, except any that an order of spins or orbitals brings, so the crystal may be unstable against one.", "The hull is built from a list of measured and predicted phases of these elements, in the same method. Most of those were relaxed by a learned potential and then loosely by DFT, which in a few left the potential's cell as it was.", "In our tests the cohesive energies of 22 transition metals missed by 0.4 eV per atom on average, and a compound carries its elements' errors in proportion.", "The states at the Fermi level are averaged over about 0.1 eV.", "A label such as Ag1 counts that element's sites, in the structure's order.", "The formation energy is relative to fcc Sr (ferromagnetic in r²SCAN, unlike the real metal; the moments lower that metal by about 8 meV per Sr atom), fcc Ag and hcp Zn.", "Our list of phases has no other structure of this formula, so none was compared."], "structure": {"cell": {"a": 5.206, "b": 9.328, "c": 9.384}, "sites": [["Sr", "2a", 0, 0, 0], ["Ag", "2a", 0, 0, 0.3476], ["Ag", "2a", 0, 0, 0.6488], ["Ag", "2b", 0, 0.5, 0.2783], ["Ag", "4d", 0, 0.2832, 0.5057], ["Ag", "4d", 0, 0.3506, 0.0024], ["Zn", "2b", 0, 0.5, 0.7344], ["Zn", "8e", 0.2502, 0.2531, 0.754]], "relaxed_in": "r²SCAN", "before_relaxation": {"source": "a calculated one from the Alexandria database", "space_group": "Imm2", "cell": {"a": 5.313, "b": 9.389, "c": 9.474}, "sites": [["Sr", "2a", 0, 0, 0], ["Ag", "2a", 0, 0, 0.3465], ["Ag", "2a", 0, 0, 0.6491], ["Ag", "2b", 0, 0.5, 0.2796], ["Ag", "4d", 0, 0.2858, 0.5064], ["Ag", "4d", 0, 0.3495, 0.0024], ["Zn", "2b", 0, 0.5, 0.7289], ["Zn", "8e", 0.2495, 0.2522, 0.7551]]}}, "values": {"formation_energy_eV_per_atom": -0.137, "energy_above_hull_meV_per_atom": 9, "cohesive_energy_eV_per_atom": 2.39, "band_gap_eV": 0.0, "states_at_fermi_level_per_eV_per_atom": 0.31, "unenhanced_sommerfeld_coefficient_mJ_per_K2_per_mol_of_atoms": 0.73, "density_g_per_cm3": 8.52, "volume_Å3_per_atom": 17.53, "magnetic_order": "none", "dimensions_of_bonding": 3, "is_polar": true, "nearest_neighbours_Å": {"Zn–Zn": 2.6, "Ag–Zn": 2.68, "Ag–Ag": 2.79, "Sr–Ag": 3.26}, "neighbours": {"Sr": "10 Ag at 3.26 to 3.33 Å and 10 Zn (2 at 3.41, 4 at 3.55 and 4 at 3.56 Å)", "Ag1": "6 Zn (4 at 2.79 and 2 at 2.81 Å), 7 Ag (1 at 2.83, 2 at 3.03 and 4 at 3.29 Å) and 1 Sr at 3.26 Å", "Ag2": "9 Ag at 2.83 to 3.26 Å, 4 Zn at 2.87 Å and 1 Sr at 3.30 Å", "Ag3": "4 Zn at 2.71 Å, 6 Ag (2 at 2.87 and 4 at 2.94 Å) and 2 Sr at 3.33 Å [distorted icosahedron]", "Ag4": "5 Zn (2 at 2.68, 2 at 2.72 and 1 at 2.95 Å), 5 Ag at 2.89 to 3.03 Å and 2 Sr at 3.30 Å [distorted icosahedron]", "Ag5": "8 Ag at 2.79 to 3.29 Å, 5 Zn (2 at 2.82, 2 at 2.86 and 1 at 2.88 Å) and 1 Sr at 3.27 Å", "Zn1": "4 Zn at 2.65 Å, 6 Ag (2 at 2.81, 2 at 2.88 and 2 at 2.95 Å) and 2 Sr at 3.41 Å [distorted icosahedron]", "Zn2": "3 Zn (2 at 2.60 and 1 at 2.65 Å), 7 Ag at 2.68 to 2.87 Å and 2 Sr at 3.55 and 3.56 Å [icosahedron]"}, "lowest_mixture_of_other_formulas": [{"formula": "SrAg8Zn4", "space_group": "I4/mmm", "share_of_atoms": 0.867, "formation_energy_eV_per_atom": -0.135, "structure_is_from": "OQMD"}, {"formula": "Sr4Zn51", "space_group": "R-3", "share_of_atoms": 0.127, "formation_energy_eV_per_atom": -0.219, "structure_is_from": "the Materials Project"}, {"formula": "SrAg5", "space_group": "P6/mmm", "share_of_atoms": 0.006, "formation_energy_eV_per_atom": -0.181, "structure_is_from": "the Materials Project"}], "energy_above_that_mixture_meV_per_atom": 9}, "notes_on_the_results": {"notes": ["The relaxed crystal is itself among the listed phases, one from Alexandria.", "No lower state came from starting with parallel spins."]}, "run_times": {"relaxation_and_ground_state": ["The learned potential PET-MAD, first guess at the structure, which DFT may not use (13 atoms): 15 s on 4 vCPUs (AMD EPYC).", "r²SCAN single point, 4 runs (13 atoms): from 17 s (45 k-points, spin-polarised) to 35 s (160 k-points, spin-polarised, light settings) on 4 vCPUs (AMD EPYC), summing to 1.7 min.", "r²SCAN single point (13 atoms, 384 k-points): 16 s on 16 vCPUs (AMD EPYC).", "r²SCAN relaxation, 2 runs (13 atoms, 4 steps): 16 s (160 k-points) and 24 s (384 k-points) on 16 vCPUs (AMD EPYC).", "r²SCAN single point with band energies (13 atoms, 180 k-points, bands at 204 k-points): 33 s on 16 vCPUs (AMD EPYC).", "Together these used 32 vCPU-minutes."]}}